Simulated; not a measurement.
{"formula": "Ca2NiZn", "space_group": "P2_1/m", "property": "surface energy and work function", "of": {"face": "(1 0 -1)", "termination": "2 Ca, with Zn at 0.88 Å beneath it as cut"}, "method": {"name": "r²SCAN on a slab", "program": "dft", "known_error": "In our r²SCAN tests, work functions were 0.2 eV too low on average and up to 0.7 (37 faces of 16 crystals), and five elements' mean surface energies within 21% of measurement; compounds' are untested."}, "notes": ["The slab has no spin, so any moment that Ni would take up at the face is left out.", "The surface stress is rough: in our test on one face of a metal, it went from 0.8 to 1.9 N/m with the mesh and the thickness.", "The cut breaks 17.1 Ca–Ca (3.68 to 3.77 Å), 5.7 Ca–Ni (3.32 Å) and 5.7 Ca–Zn (3.25 Å) bonds per nm², for the two new faces together.", "The slab is bare and stoichiometric. A learned potential (PET-OMat) chose its cut and starting positions, from which r²SCAN relaxed it. A reconstruction may have been missed, and no other thickness was tried."], "values": {"surface_energy_J_per_m2": 0.47, "work_function_eV": 2.41, "tensile_surface_stress_averaged_over_directions_N_per_m": 0.5, "outer_atoms_move_out_from_slab_middle_A": {"Ca": -0.02}}, "structure": {"cell": {"a": 5.825, "b": 4.16, "c": 8.319, "beta": 109.05}, "sites": [["Ca", "2e", 0.2013, 0.25, 0.4229], ["Ca", "2e", 0.7243, 0.25, 0.9347], ["Ni", "2e", 0.1778, 0.25, 0.7759], ["Zn", "2e", 0.6573, 0.25, 0.2785]], "relaxed_in": "r²SCAN", "starting_structure": "a calculated one from the Alexandria database", "slab": {"atoms": 24, "thickness_A": 16.3, "surface_cell": {"a": 4.16, "b": 8.46, "gamma": 90.0}}}, "ground_state": {"method": "r²SCAN", "program": "dft", "energy_above_hull_meV_per_atom": 17, "magnetic_order": "none"}, "run_times": {"this_property": ["The learned potential PET-OMat, first guess at the structure, which DFT may not use (8 atoms): 9 s on 4 vCPUs (Intel Xeon).", "The learned potential PET-OMat, screening and relaxations of candidate slabs, 3 runs (at most 112 atoms): from 31 s (1 face) to 1.8 min (14 faces) on 16 vCPUs, summing to 3.0 min.", "r²SCAN relaxation in a fixed cell, 3 runs (cell with vacuum, 4 steps): from 21 s (16 atoms, 63 k-points) to 66 s (24 atoms, 45 k-points) on 16 vCPUs (Intel Xeon), summing to 2.2 min.", "r²SCAN single point, 6 runs: from 22 s (24 atoms, 91 k-points, cell with vacuum) to 40 s (8 atoms, 1,092 k-points) on 16 vCPUs, summing to 3.1 min.", "Together these used 2.2 vCPU-hours.", "These runs were for 3 cuts of its faces together."]}}